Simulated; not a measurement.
{"formula": "SrPd2Ga5", "space_group": "Immm", "property": "plasma frequency and Fermi velocity", "method": {"name": "r²SCAN", "program": "The DFT code and BoltzTraP2 26.3.1", "known_error": "In our tests on 28 metals, its plasma frequencies missed the measured ones by 13% in the median and were mostly too high, most of all in the magnets Fe and FeSn, at 1.7 and 2.6 times the measured."}, "notes": ["BoltzTraP2 interpolated the bands from 244 irreducible k-points. The sums over the Fermi surface are at 300 K, without spin–orbit coupling. The plasma frequency is Drude's, unscreened. All electrons are taken to have one mean free path λ, which isn't calculated. Correlations that make electrons heavier are left out."], "values": {"plasma_frequency_eV": 5.11, "rms_fermi_velocity_1e5_m_per_s": 8.52, "resistivity_times_mean_free_path_1e-16_ohm_m2": 17.0, "lowest_plasma_frequency_eV": 4.35, "highest_plasma_frequency_eV": 5.68, "resistivity_times_mean_free_path_along_best_axis_1e-16_ohm_m2": 14.3, "resistivity_times_mean_free_path_along_worst_axis_1e-16_ohm_m2": 21.9}, "structure": {"cell": {"a": 4.122, "b": 7.212, "c": 10.105}, "sites": [["Sr", "2a", 0, 0, 0], ["Pd", "4j", 0.5, 0, 0.2617], ["Ga", "2d", 0.5, 0, 0.5], ["Ga", "8l", 0, 0.1911, 0.354]], "relaxed_in": "r²SCAN", "starting_structure": "a calculated one from the Alexandria database"}, "ground_state": {"method": "r²SCAN", "program": "dft", "energy_above_hull_meV_per_atom": 37, "magnetic_order": "none"}, "notes_on_the_results": {"notes": ["The plasma frequency is 5.68 eV along a, 5.22 along c and 4.35 along b, with a root mean square of 5.11. On their own k-mesh, these sums have 0.26 states per eV and atom at the Fermi level.", "The resistivity times λ is 14.3 × 10⁻¹⁶ Ω m² along a, 16.5 along c and 21.9 along b, with a harmonic mean of 17.0."]}, "run_times": {"this_property": ["r²SCAN single point with band energies (8 atoms, 288 k-points, bands at 98 k-points): 26 s on 4 vCPUs (AMD EPYC).", "r²SCAN single point with band energies, 2 runs (8 atoms, 288 k-points): 11 s (bands at 320 k-points) and 14 s (bands at 244 k-points) on 16 vCPUs (AMD EPYC).", "BoltzTraP2, band interpolation and Boltzmann transport, 2 runs (8 atoms, 5 bands): 7 s (244 irreducible k-points) and 9 s (98 irreducible k-points) on 4 vCPUs (AMD EPYC).", "Together these used 9.5 vCPU-minutes."]}}